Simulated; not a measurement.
{"formula": "KFeO2", "space_group": "Pbca", "property": "relaxed structure and ground state", "method": {"name": "LDA", "program": "dft", "in_general": "The crystal is relaxed with density functional theory in a plane-wave PAW code, using LDA, the local density approximation, with spin. DFT starts from a learned potential's guess (PET-MAD or PET-OMat) where that lies near the starting structure, and from the starting structure too where the guess goes far. A few collinear magnetic orders are tried wherever a moment survives, and the relaxation keeps the starting symmetry unless such an order lowers it. All this is at 0 K, for perfectly ordered crystals, without zero-point energy, spin–orbit coupling, a Hubbard U or long-range dispersion forces.", "caveats": ["Its PAW files were made for PBE, and in tests two programs' LDA formation energies typically differed by 0.01 eV per atom, and by 0.02 in oxides."]}, "values": {"volume_Å3_per_atom": 14.16, "density_g_per_cm3": 3.72, "formation_energy_eV_per_atom": -1.677, "band_gap_eV": 1.28, "least_direct_gap_eV": 1.28, "magnetic_order": "antiferromagnetic", "net_spin_moment_μB_per_formula_unit": 0.0, "largest_atomic_spin_moment_μB": 2.9}, "structure": {"cell": {"a": 5.378, "b": 10.823, "c": 15.572}, "sites": [["K", "8c", 0.1871, 0.2336, 0.1835], ["K", "8c", 0.2436, 0.0184, 0.562], ["Fe", "8c", 0.2062, 0.2356, 0.435], ["Fe", "8c", 0.2585, 0.5084, 0.8107], ["O", "8c", 0.0632, 0.525, 0.215], ["O", "8c", 0.0958, 0.7029, 0.0193], ["O", "8c", 0.1558, 0.5904, 0.4], ["O", "8c", 0.185, 0.1674, 0.8411]], "relaxed_in": "LDA", "starting_structure": "a measured one from the Crystallography Open Database", "before_relaxation": {"space_group": "Pbca", "cell": {"a": 5.577, "b": 11.227, "c": 15.89}, "sites": [["K", "8c", 0.184, 0.238, 0.18], ["K", "8c", 0.242, 0.008, 0.572], ["Fe", "8c", 0.215, 0.237, 0.435], ["Fe", "8c", 0.243, 0.506, 0.817], ["O", "8c", 0.068, 0.519, 0.216], ["O", "8c", 0.091, 0.711, 0.017], ["O", "8c", 0.157, 0.584, 0.404], ["O", "8c", 0.218, 0.169, 0.839]]}}, "measured": ["Measured at an unlisted temperature: a = 5.577 Å, b = 11.227 Å and c = 15.890 Å (Tomkowicz and Szytuła, Journal of Physics and Chemistry of Solids 38, 1117, 1977; COD 1530885). The relaxed volume is 8.9% smaller. In the measured cell, the relaxed fractional coordinates put every atom within 0.20 Å of its measured place."], "notes_on_the_results": {"notes": ["Relaxed KFeO₂: space group Pbca, 64 atoms in the primitive cell, 14.16 Å³ per atom, 3.72 g/cm³", "Neighbours: K1 has 8 O at 2.67 to 3.26 Å and 1 Fe at 3.18 Å [1 more O at 3.57 Å]. K2 has 7 O at 2.58 to 3.24 Å and 1 Fe at 3.08 Å [1 more O at 3.42 Å]. Fe1 and Fe2 have 4 O at 1.80 to 1.82 Å [FeO₄ tetrahedron, angles 107 to 114°]. O1 has 2 Fe at 1.81 Å (130° apart) and 4 K (2 at 2.62 to 2.67 and 2 at 3.07 to 3.26 Å). O2 and O4 have 2 Fe at 1.80 to 1.82 Å (138 to 139° apart) and 4 K at 2.61 to 3.24 Å. O3 has 2 Fe at 1.81 and 1.82 Å (129° apart) and 3 K (1 at 2.58, 1 at 2.70 and 1 at 2.74 Å). The shortest K–K distance is 3.28 Å and Fe–Fe 3.29 Å.", "DFT ends in this structure both from the starting structure and from a learned potential's guess.", "Formation energy: −1.677 eV per atom, from bcc K (space group Im-3m), hcp Fe (space group P6_3/mmc; LDA puts this form 160 meV per atom lower than bcc Fe) and O₂ molecules.", "Magnetism: antiferromagnetic, with no net moment. Spins are opposed in all of the Fe2–Fe2 pairs at 3.29 Å and in all of the Fe1–Fe2 pairs at 3.29 Å. The spins form alternating (001) layers, 2.0 Å apart. The moments within atomic spheres, whose radii are about 0.4 of each atom's shortest bond and so grow with it, are Fe1 ±2.90, Fe2 ±2.90 μB.", "This is the lowest state found from 89 collinear starts. On one structure close to the final one, rougher runs with fewer k-points give the states these energies in meV per Fe, by the share of pairs that are opposed: this order (all of Fe2–Fe2 at 3.29 Å, all of Fe1–Fe2 at 3.29 Å, all of Fe1–Fe1 at 3.38 Å and all of Fe1–Fe2 at 3.39 Å), −406; all of Fe2–Fe2 at 3.29 Å, all of Fe1–Fe2 at 3.29 Å, all of Fe1–Fe1 at 3.38 Å and half of Fe1–Fe2 at 3.39 Å, −307; all of Fe2–Fe2 at 3.29 Å, all of Fe1–Fe2 at 3.29 Å, all of Fe1–Fe1 at 3.38 Å and none of Fe1–Fe2 at 3.39 Å, −211; none of Fe2–Fe2 at 3.29 Å, all of Fe1–Fe2 at 3.29 Å, none of Fe1–Fe1 at 3.38 Å and all of Fe1–Fe2 at 3.39 Å, 0. With each relaxed and with the full k-points, this state lies 359 meV per Fe below the state that parallel spins led to. Some spins of a parallel start turned over by themselves, so there is no relaxed parallel state to compare with. The list leaves out further states, from −11.3 up.", "Band gap (LDA): 1.28 eV, direct, at a point near k = (0.36, 0.5, 0.35). Here k is in the reciprocal axes of the conventional cell."]}, "run_times": {"this_calculation": ["The learned potential PET-OMat, first guess at the structure, which DFT may not use (64 atoms): 15 s on 4 vCPUs (AMD EPYC).", "LDA single point, 3 runs (64 atoms): from 36 s (16 k-points, light settings) to 65 s (8 k-points, spin-polarised) on 4 vCPUs (AMD EPYC), summing to 2.7 min.", "LDA single point, 92 runs (spin-polarised): from 20 s (64 atoms, 16 k-points, light settings) to 97 s (128 atoms, 12 k-points, light settings) on 16 vCPUs, summing to 62 min.", "LDA relaxation (64 atoms, 48 k-points, spin-polarised, 24 steps): 57 min on 16 vCPUs (Intel Xeon).", "LDA relaxation (64 atoms, 16 k-points, spin-polarised, 15 steps): 20 min on 32 vCPUs (AMD EPYC).", "LDA relaxation, 5 runs (64 atoms, spin-polarised): from 81 s (12 k-points, 8 steps) to 4.7 min (48 k-points, 11 steps) on 16 vCPUs, summing to 14 min.", "LDA single point, with its SCF unconverged, 2 runs (64 atoms, spin-polarised, light settings): 5.2 min (30 k-points) and 5.3 min (24 k-points) on 16 vCPUs.", "LDA single point, 2 runs (64 atoms, spin-polarised, light settings): 11 min (30 k-points) and 14 min (24 k-points) on 32 vCPUs (AMD EPYC).", "LDA single point with band energies, 3 runs (64 atoms, 48 k-points, spin-polarised): from 2.5 min (bands at 25 k-points) to 2.6 min (bands at 41 k-points) on 16 vCPUs (Intel Xeon), summing to 7.8 min.", "Together these used 65 vCPU-hours."]}}